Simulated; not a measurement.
{"formula": "LiGaTe2", "space_group": "I-42d", "property": "relaxed structure and ground state", "method": {"name": "AM05", "program": "VASP 6.6.1", "in_general": "The crystal is relaxed with density functional theory in VASP, a plane-wave PAW code, using AM05, a GGA functional, with spin. DFT starts from a learned potential's guess (PET-MAD or PET-OMat) where that lies near the starting structure, and from the starting structure too where the guess goes far. A few collinear magnetic orders are tried wherever a moment survives, and the relaxation keeps the starting symmetry unless such an order lowers it. All this is at 0 K, for perfectly ordered crystals, without zero-point energy, spin–orbit coupling, a Hubbard U or long-range dispersion forces. VASP gives the energies, forces and stresses, and our own optimiser moves the atoms and the cell, with the stress corrected for the finite cutoff.", "caveats": ["Spin–orbit coupling, which is left out, may narrow this gap. In our tests on 257 tellurides, pooled over methods from PBE and r²SCAN to hybrids and G₀W₀, it took 0.2 eV off the gap in the median, and up to 0.6."]}, "values": {"volume_Å3_per_atom": 29.94, "density_g_per_cm3": 4.6, "formation_energy_eV_per_atom": -0.59, "band_gap_eV": 1.74, "least_direct_gap_eV": 1.74, "magnetic_order": "none"}, "structure": {"cell": {"a": 6.365, "c": 11.825}, "sites": [["Li", "4a", 0, 0, 0], ["Ga", "4b", 0, 0, 0.5], ["Te", "8d", 0.267, 0.25, 0.125]], "relaxed_in": "AM05", "starting_structure": "a calculated one from the Materials Project", "before_relaxation": {"space_group": "I-42d", "cell": {"a": 6.357, "c": 11.859}, "sites": [["Li", "4a", 0, 0, 0], ["Ga", "4b", 0, 0, 0.5], ["Te", "8d", 0.2661, 0.25, 0.125]]}}, "notes_on_the_results": {"notes": ["Relaxed LiGaTe₂: space group I-42d, 8 atoms in the primitive cell, 29.94 Å³ per atom, 4.60 g/cm³", "Neighbours: Li has 4 Te at 2.76 Å [LiTe₄ tetrahedron, angles 107 to 115°]. Ga has 4 Te at 2.63 Å [GaTe₄ tetrahedron]. Te has 2 Ga at 2.63 Å and 2 Li at 2.76 Å.", "Formation energy: −0.590 eV per atom, from bcc Li (space group Im-3m), α-Ga (space group Cmce) and trigonal Te (space group P3_121).", "Magnetism: no moments survive from a start with parallel spins.", "Band gap (AM05): 1.74 eV, direct, at Γ. Spin–orbit coupling, which is left out, may narrow this gap. In our tests on 257 tellurides, pooled over methods from PBE and r²SCAN to hybrids and G₀W₀, it took 0.2 eV off the gap in the median, and up to 0.6."]}, "run_times": {"this_calculation": ["VASP, AM05 single point, 2 runs (8 atoms): 21 s (3×3×3 k-mesh, spin-polarised, light settings) and 35 s (5×5×5 k-mesh) on 16 vCPUs.", "The learned potential PET-OMat, finite-difference Hessian to precondition DFT's relaxation (8 atoms): 14 s on 4 vCPUs (Intel Xeon).", "VASP, AM05 relaxation (8 atoms, 3×3×3 k-mesh, 3 steps): 47 s on 16 vCPUs (Intel Xeon).", "VASP, AM05 single point with band energies (8 atoms, 36 k-points, bands at 78 k-points): 46 s on 16 vCPUs (Intel Xeon).", "Together these used 41 vCPU-minutes."]}}